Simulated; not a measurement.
{"title": "The resistivity that dilute F adds to Au", "method": "Plane-wave PAW DFT in our DFT code, at 570 eV with a Fermi–Dirac smearing of 0.1 eV. In a small cell of 64 sites, r²SCAN relaxed each defect from one or more shaken starts with no symmetry, and the lowest end was searched for lower electronic and magnetic states in each functional but LAK, which is run without spin, and only where r²SCAN finds no moment. A moment that gains under 0.01 eV is dropped. That form, and up to two within 0.2 eV of it, were then relaxed with their symmetry held in a large cell of 216 sites at the crystal's own lattice, which chose between them. The resistivity is that of a lone defect in the infinite metal, to all orders in the large cell's self-consistent potential (on 3×3×3 k-points), and is averaged over its equivalent sites and orientations. One at.% is one defect for each 100 of the crystal's atoms. PBEsol, RPBE and LAK take the same structure, scaled to their own volume of the crystal. It's the cold, dilute limit, with no phonons, clusters or Kondo effect, and with no spin–orbit coupling unless that is named.", "our tests": "In our r²SCAN tests on about ten symmetric defects in six good metals, a denser mesh or a smearing of 0.04 eV changed the resistivity by at most 2%, and a cell of half the size by at most 4% (or 5% for one very weak scatterer). On 28 impurities' places, about twice as many fresh starts of the same kinds found nothing lower by more than about 0.01 eV, but other kinds of start often did. The functionals' spread is no bound on the error. Every guest between the sites also had a separate search, which began with it in a host atom's place. That found a lower form for about one in twelve, all in compounds, and their records give that form or tell of it. About half of all the guests between the sites also had a wider search in VASP, which led to a form lower than ours for about 4% of them, so some of the rest probably have one too. Where H, B, C, N, O, F, P, S, Cl or Ar stands for a host atom, it was also searched from farther off that site. That found a lower form or pair at about one site in five, as their records say. Other guests had that search only in a few roomy hosts. About 600 of the searched sites also had a wider search in VASP, which led to a still lower form or pair at about 4% of them, so some of the rest probably have one too.", "lab check": "This method passed its lab check on elemental metals. The main method differed from the measured residual resistivities of 67 solutes and vacancies, in 12 elemental metals, by 30% on average, where our limit for passing is 35%. The 6 vacancies were off by a factor of 1.6 on average (5 too high), and the 12 solutes in cobalt by a factor of 1.6 on average (11 too low). The worst was a magnetic solute, too low by a factor of 4.9 in r²SCAN, but within a quarter in three other functionals. The main method differed from 6 less certain values, among them Ru's only two, by a factor of 2.3 on average. We found no measurement for Rh, Ir or a compound.", "host": {"formula": "Au", "structure": "fcc", "space group": "Fm-3m (225)", "a, b and c in r²SCAN, Å": [4.124, 4.124, 4.124]}, "defects": [{"defect": "F between the sites", "the added resistivity in the dilute limit, in µΩ·cm per at.%, as a mean over directions": {"r²SCAN": 3.9, "PBEsol": 3.69, "RPBE": 3.89, "LAK": 4.12}, "the methods' range, as % of their mean": 11, "that resistivity from the small cell, in r²SCAN": {"relaxed": 3.6, "relaxed, with spin–orbit coupling": 3.66}, "the relaxed defect, in r²SCAN": {"nearest atoms' distances from it, Å (and those of their sites in the perfect crystal)": ["4 Au at 2.26 (1.79)"], "largest move of a host atom, Å": 0.47, "swelling of the crystal at a fixed number of sites, Å³, from the stress": 20.2, "Bader charge, e": -0.68}, "search": {"starts": 4, "of which ended in this form": 2, "next lowest ends, in r²SCAN": [{"eV higher, in the large cell": 0.31, "nearest atoms": {"Au": 6}, "shortest distance, Å": 2.4}]}}, {"defect": "F on the Au site", "the added resistivity in the dilute limit, in µΩ·cm per at.%, as a mean over directions": {"r²SCAN": 4.41, "PBEsol": 4.69, "RPBE": 4.5, "LAK": 3.98}, "the methods' range, as % of their mean": 16, "that resistivity from the small cell, in r²SCAN": {"relaxed": 4.4, "with the host's atoms left on their sites": 4.38, "relaxed, with spin–orbit coupling": 4.69}, "the relaxed defect, in r²SCAN": {"nearest atoms' distances from it, Å (and those of their sites in the perfect crystal)": ["12 Au at 2.88 (2.92)"], "largest move of a host atom, Å": 0.03, "swelling of the crystal at a fixed number of sites, Å³, from the stress": -6.0, "Bader charge, e": -0.7}, "search": {"starts": 4, "of which ended in this form": 4}}], "where it sits": {"about": "Each place's energy over the lowest one's, in eV, with any host atom that it replaces returned to the crystal. Vibrations are left out, and this doesn't say how much dissolves.", "between the sites": {"r²SCAN": 0.78, "PBEsol": 1.12, "RPBE": 0.73}, "on the Au site": {"r²SCAN": 0.0, "PBEsol": 0.0, "RPBE": 0.0}}, "series": ["The resistivity of F between the sites in conductors for wiring", "The resistivity of foreign atoms between the sites of Au", "The resistivity of F in place of an atom in conductors for wiring", "The resistivity of foreign atoms on the Au site of Au"], "structures, in r²SCAN": {"crystal": {"primitive vectors, Å": [[0.0, 2.0622, 2.0622], [2.0622, 0.0, 2.0622], [2.0622, 2.0622, 0.0]], "atoms, Å": ["Au 0 0 0"], "supercell, in primitive vectors": [[6, 0, 0], [0, 6, 0], [0, 0, 6]]}, "F between the sites": {"place in the crystal, Å": [1.031, 1.031, 1.031], "nearest atoms, from there": ["F 0 0 0", "Au -1.302 -1.302 -1.302", "Au 1.302 1.302 -1.302", "Au 1.302 -1.302 1.302", "Au -1.302 1.302 1.302", "Au 3.075 1.021 1.021", "Au -1.021 -3.075 1.021", "Au -1.021 1.021 -3.075", "Au 1.021 3.075 1.021", "Au -3.075 -1.021 1.021", "Au 1.021 1.021 3.075", "Au -1.021 -1.021 3.075", "Au -3.075 1.021 -1.021", "Au -1.021 3.075 -1.021", "Au 1.021 -1.021 -3.075", "Au 1.021 -3.075 -1.021", "Au 3.075 -1.021 -1.021"]}, "F on the Au site": {"place in the crystal, Å": [0.0, 0.0, 0.0], "nearest atoms, from there": ["F 0 0 0", "Au 2.038 2.038 0", "Au -2.038 -2.038 0", "Au 2.038 0 2.038", "Au 0 -2.038 2.038", "Au -2.038 0 -2.038", "Au 0 2.038 -2.038", "Au 0 2.038 2.038", "Au -2.038 0 2.038", "Au -2.038 2.038 0", "Au 0 -2.038 -2.038", "Au 2.038 0 -2.038", "Au 2.038 -2.038 0", "Au 0 0 4.098", "Au 0 4.098 0", "Au -4.098 0 0", "Au 4.098 0 0", "Au 0 -4.098 0", "Au 0 0 -4.098"]}}, "run_times": ["r²SCAN relaxation of the perfect crystal in our DFT code (1 atoms): 6 s on 8 vCPUs (AMD EPYC).", "r²SCAN relaxations from several starts, without symmetry, in our DFT code, 2 runs (64 to 65 atoms): 1,166 to 2,458 s each on 16 vCPUs (AMD EPYC, Intel Xeon).", "r²SCAN relaxation in our DFT code, 3 runs (216 to 217 atoms): 181 to 312 s each on 16 vCPUs (AMD EPYC, Intel Xeon).", "r²SCAN search for lower electronic states in our DFT code, 2 runs (64 to 65 atoms): 363 to 1,545 s each on 16 vCPUs (AMD EPYC, Intel Xeon).", "PBEsol stresses of the perfect crystal, for its volume, in our DFT code (1 atoms): 8 s on 8 vCPUs (AMD EPYC).", "PBEsol search for lower electronic states in our DFT code, 2 runs (64 to 65 atoms): 136 to 375 s each on 16 vCPUs (AMD EPYC, Intel Xeon 6975P-C).", "RPBE stresses of the perfect crystal, for its volume, in our DFT code (1 atoms): 7 s on 8 vCPUs (AMD EPYC).", "RPBE search for lower electronic states in our DFT code, 2 runs (64 to 65 atoms): 174 to 278 s each on 16 vCPUs (AMD EPYC).", "r²SCAN residual resistivity in our DFT code, in which at least one calculation stopped for want of memory: 479 s on 16 vCPUs (AMD EPYC).", "r²SCAN residual resistivity in our DFT code (217 atoms): 25 s on one H100.", "PBEsol residual resistivity in our DFT code, in which at least one calculation stopped for want of memory: 361 s on 16 vCPUs (AMD EPYC).", "PBEsol residual resistivity in our DFT code (217 atoms): 23 s on one H100.", "RPBE residual resistivity in our DFT code, in which at least one calculation stopped for want of memory: 536 s on 16 vCPUs (AMD EPYC).", "RPBE residual resistivity in our DFT code (217 atoms): 26 s on one H100.", "LAK stresses of the perfect crystal, for its volume, in our DFT code (1 atoms): 8 s on 8 vCPUs (AMD EPYC).", "LAK residual resistivity in our DFT code, in which at least one calculation stopped for want of memory: 215 s on 16 vCPUs (AMD EPYC).", "LAK residual resistivity in our DFT code (217 atoms): 29 s on one H100.", "r²SCAN residual resistivity in our DFT code, 4 runs (64 to 216 atoms): 66 to 881 s each on 16 vCPUs (AMD EPYC 9755, Intel Xeon 6975P-C).", "r²SCAN+SOC residual resistivity in our DFT code, 2 runs (64 to 65 atoms): 254 to 845 s each on 16 vCPUs (AMD EPYC 9755, AMD EPYC 9R45).", "r²SCAN single point on the perfect supercell in our DFT code, 2 runs (64 to 216 atoms): 9 to 93 s each on 16 vCPUs (AMD EPYC, Intel Xeon).", "PBEsol single point on the perfect supercell in our DFT code (216 atoms): 62 s on 16 vCPUs (Intel Xeon).", "RPBE single point on the perfect supercell in our DFT code (216 atoms): 108 s on 16 vCPUs (Intel Xeon Platinum 8259CL).", "r²SCAN stresses of the perfect crystal, for its volume, in our DFT code (1 atoms): 6 s on 8 vCPUs (AMD EPYC).", "PBEsol residual resistivity in our DFT code (216 atoms): 230 s on 16 vCPUs (AMD EPYC).", "RPBE residual resistivity in our DFT code (216 atoms): 281 s on 16 vCPUs (AMD EPYC 9R45).", "LAK residual resistivity in our DFT code (216 atoms): 329 s on 16 vCPUs (AMD EPYC)."]}